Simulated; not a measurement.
{"series": "Responses to fields and strains: AlN with 8 Ca on cation sites and 8 X on cation sites, in a cell of 48 formula units, as a film at 0% strain", "what_changes": "the element X", "about": "These values are gathered from the members' own records, and the series may have further members that aren't given here. A pair of members is compared in the methods that have both. The methods disagree on it if two put it in opposite orders, each by more than any stated margin, and it's otherwise too close to tell if one is within that margin. Signs are counted likewise. A percentage is null where the mean size is within the margin. Agreement between methods doesn't show that they're right.", "quantities": [{"quantity": "the wurtzite phase's static permittivity along c", "methods_and_checks": ["DFT, for one domain at 0 K, from structures that the learned potential PET-MAD proposed. Each functional has its own relaxations. Against measurements, the static permittivity of stress-free cells in r²SCAN+rVV10 had errors of −35 to +15% (9 values) in AlN and its alloys."], "members": [{"member": "Ti", "r²SCAN+rVV10": 12.68, "r²SCAN": 12.95, "PBEsol": 13.55, "LDA": 13.15}, {"member": "Zr", "r²SCAN+rVV10": 13.37, "r²SCAN": 13.72, "PBEsol": 14.15, "LDA": 13.76}, {"member": "Hf", "r²SCAN+rVV10": 12.53, "r²SCAN": 12.86, "PBEsol": 13.26, "LDA": 12.88}, {"member": "Si", "r²SCAN+rVV10": 10.88, "r²SCAN": 11.26, "PBEsol": 11.5, "LDA": 11.08}], "agreement": {"margin": 0.05, "all methods": {"on_each_member's_sign": {"agree": 4, "disagree": 0}, "on_each_pair's_order": {"agree": 6, "disagree": 0}}, "r²SCAN against r²SCAN+rVV10": {"on_each_member's_sign": {"agree": 4, "disagree": 0}, "on_each_pair's_order": {"agree": 6, "disagree": 0}, "mean_difference": 0.333, "mean_absolute_difference_as_percent_of_the_mean_size": 2.7, "mean_absolute_difference_in_changes_between_members_as_percent_of_their_mean_size": 4.6}, "PBEsol against r²SCAN+rVV10": {"on_each_member's_sign": {"agree": 4, "disagree": 0}, "on_each_pair's_order": {"agree": 6, "disagree": 0}, "mean_difference": 0.75, "mean_absolute_difference_as_percent_of_the_mean_size": 6.1, "mean_absolute_difference_in_changes_between_members_as_percent_of_their_mean_size": 10.5}, "LDA against r²SCAN+rVV10": {"on_each_member's_sign": {"agree": 4, "disagree": 0}, "on_each_pair's_order": {"agree": 6, "disagree": 0}, "mean_difference": 0.353, "mean_absolute_difference_as_percent_of_the_mean_size": 2.9, "mean_absolute_difference_in_changes_between_members_as_percent_of_their_mean_size": 11.2}}}, {"quantity": "the wurtzite phase's e33, in C/m²", "methods_and_checks": ["DFT, for one domain at 0 K, from structures that the learned potential PET-MAD proposed. Each functional has its own relaxations. Against measurements, the constants e of stress-free cells in r²SCAN+rVV10 had errors of −13 to +24% (14 values) in AlN and its alloys."], "members": [{"member": "Ti", "r²SCAN+rVV10": 1.49, "r²SCAN": 1.37, "PBEsol": 1.62, "LDA": 1.75}, {"member": "Zr", "r²SCAN+rVV10": 1.8, "r²SCAN": 1.67, "PBEsol": 1.93, "LDA": 2.08}, {"member": "Hf", "r²SCAN+rVV10": 1.74, "r²SCAN": 1.61, "PBEsol": 1.85, "LDA": 2.0}, {"member": "Si", "r²SCAN+rVV10": 1.04, "r²SCAN": 0.86, "PBEsol": 1.19, "LDA": 1.33}], "agreement": {"margin": 0.015, "all methods": {"on_each_member's_sign": {"agree": 4, "disagree": 0}, "on_each_pair's_order": {"agree": 6, "disagree": 0}}, "r²SCAN against r²SCAN+rVV10": {"on_each_member's_sign": {"agree": 4, "disagree": 0}, "on_each_pair's_order": {"agree": 6, "disagree": 0}, "mean_difference": -0.14, "mean_absolute_difference_as_percent_of_the_mean_size": 9.2, "mean_absolute_difference_in_changes_between_members_as_percent_of_their_mean_size": 7.1}, "PBEsol against r²SCAN+rVV10": {"on_each_member's_sign": {"agree": 4, "disagree": 0}, "on_each_pair's_order": {"agree": 6, "disagree": 0}, "mean_difference": 0.13, "mean_absolute_difference_as_percent_of_the_mean_size": 8.6, "mean_absolute_difference_in_changes_between_members_as_percent_of_their_mean_size": 4.7}, "LDA against r²SCAN+rVV10": {"on_each_member's_sign": {"agree": 4, "disagree": 0}, "on_each_pair's_order": {"agree": 6, "disagree": 0}, "mean_difference": 0.273, "mean_absolute_difference_as_percent_of_the_mean_size": 18.0, "mean_absolute_difference_in_changes_between_members_as_percent_of_their_mean_size": 4.3}}}, {"quantity": "the wurtzite phase's d33 with its plane clamped, in pm/V", "methods_and_checks": ["DFT, for one domain at 0 K, from structures that the learned potential PET-MAD proposed. Each functional has its own relaxations. Against measurements, the constants d of stress-free cells in r²SCAN+rVV10 had errors of −22 to +28% (9 values) in AlN and its alloys."], "members": [{"member": "Ti", "r²SCAN+rVV10": 6.12, "r²SCAN": 5.67, "PBEsol": 7.28, "LDA": 7.59}, {"member": "Zr", "r²SCAN+rVV10": 8.17, "r²SCAN": 7.58, "PBEsol": 9.6, "LDA": 10.07}, {"member": "Hf", "r²SCAN+rVV10": 7.77, "r²SCAN": 7.18, "PBEsol": 9.04, "LDA": 9.42}, {"member": "Si", "r²SCAN+rVV10": 3.5, "r²SCAN": 2.95, "PBEsol": 4.31, "LDA": 4.54}], "agreement": {"margin": 0.05, "all methods": {"on_each_member's_sign": {"agree": 4, "disagree": 0}, "on_each_pair's_order": {"agree": 6, "disagree": 0}}, "r²SCAN against r²SCAN+rVV10": {"on_each_member's_sign": {"agree": 4, "disagree": 0}, "on_each_pair's_order": {"agree": 6, "disagree": 0}, "mean_difference": -0.545, "mean_absolute_difference_as_percent_of_the_mean_size": 8.5, "mean_absolute_difference_in_changes_between_members_as_percent_of_their_mean_size": 2.9}, "PBEsol against r²SCAN+rVV10": {"on_each_member's_sign": {"agree": 4, "disagree": 0}, "on_each_pair's_order": {"agree": 6, "disagree": 0}, "mean_difference": 1.17, "mean_absolute_difference_as_percent_of_the_mean_size": 18.3, "mean_absolute_difference_in_changes_between_members_as_percent_of_their_mean_size": 12.6}, "LDA against r²SCAN+rVV10": {"on_each_member's_sign": {"agree": 4, "disagree": 0}, "on_each_pair's_order": {"agree": 6, "disagree": 0}, "mean_difference": 1.52, "mean_absolute_difference_as_percent_of_the_mean_size": 23.7, "mean_absolute_difference_in_changes_between_members_as_percent_of_their_mean_size": 17.6}}}, {"quantity": "the wurtzite phase's thickness coupling kt², in %", "methods_and_checks": ["DFT, for one domain at 0 K, from structures that the learned potential PET-MAD proposed. Each functional has its own relaxations. Against measurements, the coupling of stress-free cells in r²SCAN+rVV10 had errors of −4 to +94% (7 values) in AlN and its alloys."], "members": [{"member": "Ti", "r²SCAN+rVV10": 7.5, "r²SCAN": 6.4, "PBEsol": 8.9, "LDA": 10.2}, {"member": "Zr", "r²SCAN+rVV10": 11.0, "r²SCAN": 9.4, "PBEsol": 12.9, "LDA": 14.7}, {"member": "Hf", "r²SCAN+rVV10": 10.9, "r²SCAN": 9.2, "PBEsol": 12.5, "LDA": 14.2}, {"member": "Si", "r²SCAN+rVV10": 3.6, "r²SCAN": 2.5, "PBEsol": 4.8, "LDA": 5.8}], "agreement": {"margin": 0.15, "all methods": {"on_each_member's_sign": {"agree": 4, "disagree": 0}, "on_each_pair's_order": {"agree": 5, "disagree": 0, "too_close_to_tell": 1}}, "r²SCAN against r²SCAN+rVV10": {"on_each_member's_sign": {"agree": 4, "disagree": 0}, "on_each_pair's_order": {"agree": 5, "disagree": 0, "too_close_to_tell": 1}, "mean_difference": -1.38, "mean_absolute_difference_as_percent_of_the_mean_size": 16.7, "mean_absolute_difference_in_changes_between_members_as_percent_of_their_mean_size": 9.0}, "PBEsol against r²SCAN+rVV10": {"on_each_member's_sign": {"agree": 4, "disagree": 0}, "on_each_pair's_order": {"agree": 5, "disagree": 0, "too_close_to_tell": 1}, "mean_difference": 1.52, "mean_absolute_difference_as_percent_of_the_mean_size": 18.5, "mean_absolute_difference_in_changes_between_members_as_percent_of_their_mean_size": 9.0}, "LDA against r²SCAN+rVV10": {"on_each_member's_sign": {"agree": 4, "disagree": 0}, "on_each_pair's_order": {"agree": 5, "disagree": 0, "too_close_to_tell": 1}, "mean_difference": 2.97, "mean_absolute_difference_as_percent_of_the_mean_size": 36.1, "mean_absolute_difference_in_changes_between_members_as_percent_of_their_mean_size": 19.9}}}, {"quantity": "the wurtzite phase's C33, in GPa", "methods_and_checks": ["DFT, for one domain at 0 K, from structures that the learned potential PET-MAD proposed. Each functional has its own relaxations. Against measurements, the stiffness of stress-free cells in r²SCAN+rVV10 had errors of −16 to +14% (19 values) in AlN and its alloys."], "members": [{"member": "Ti", "r²SCAN+rVV10": 243.0, "r²SCAN": 242.0, "PBEsol": 222.0, "LDA": 230.0}, {"member": "Zr", "r²SCAN+rVV10": 220.0, "r²SCAN": 220.0, "PBEsol": 201.0, "LDA": 207.0}, {"member": "Hf", "r²SCAN+rVV10": 224.0, "r²SCAN": 224.0, "PBEsol": 205.0, "LDA": 212.0}, {"member": "Si", "r²SCAN+rVV10": 297.0, "r²SCAN": 290.0, "PBEsol": 276.0, "LDA": 292.0}], "agreement": {"margin": 1.5, "all methods": {"on_each_member's_sign": {"agree": 4, "disagree": 0}, "on_each_pair's_order": {"agree": 6, "disagree": 0}}, "r²SCAN against r²SCAN+rVV10": {"on_each_member's_sign": {"agree": 4, "disagree": 0}, "on_each_pair's_order": {"agree": 6, "disagree": 0}, "mean_difference": -2.0, "mean_absolute_difference_as_percent_of_the_mean_size": 0.8, "mean_absolute_difference_in_changes_between_members_as_percent_of_their_mean_size": 8.8}, "PBEsol against r²SCAN+rVV10": {"on_each_member's_sign": {"agree": 4, "disagree": 0}, "on_each_pair's_order": {"agree": 6, "disagree": 0}, "mean_difference": -20.0, "mean_absolute_difference_as_percent_of_the_mean_size": 8.1, "mean_absolute_difference_in_changes_between_members_as_percent_of_their_mean_size": 3.2}, "LDA against r²SCAN+rVV10": {"on_each_member's_sign": {"agree": 4, "disagree": 0}, "on_each_pair's_order": {"agree": 6, "disagree": 0}, "mean_difference": -10.8, "mean_absolute_difference_as_percent_of_the_mean_size": 4.4, "mean_absolute_difference_in_changes_between_members_as_percent_of_their_mean_size": 10.0}}}]}